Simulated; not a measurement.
{"formula": "NaLiMn(CO3)(PO4)", "space_group": "P2_1", "property": "relaxed structure and formation energy", "method": {"name": "r²SCAN+U (U = 1.7 eV on Mn)", "program": "dft", "known_error": "On oxides and halides with a U in our tests, it missed measured formation enthalpies by 0.03 eV per atom and volumes by 1% on average. Its competing phases and elements may have used any of our builds. Put on one zero, their energies agreed within 0.13 meV per atom in nine of ten, but about one magnetic run in fifty ended in another state."}, "notes": ["A learned potential took the relaxation's first steps, and DFT finished it. No distortion of lower symmetry was looked for, except any that an order of spins or orbitals brings, so the crystal may be unstable against one.", "The hull is built from a list of measured and predicted phases of these elements, in the same method. Most of those were relaxed by a learned potential and then loosely by DFT, which in a few left the potential's cell as it was.", "The energies of the metals with a U, and of O₂, F₂ and Cl₂, each have a shift that is fitted to measured formation enthalpies.", "A label such as O1 counts that element's sites, in the structure's order.", "Our list of phases has no other structure of this formula, so none was compared.", "The relaxed crystal is itself among the listed phases, one from the Materials Project.", "In our tests on oxides, the gap in r²SCAN with a U missed measured ones by 0.5 eV on average, and was about as often too wide as too narrow.", "r²SCAN+U can choose the wrong magnetic order, or give one to a crystal that really has none."], "caution": "Some of these results are doubtful; see the notes after them.", "structure": {"cell": {"a": 5.213, "b": 6.27, "c": 8.771, "beta": 90.55}, "sites": [["Na", "2a", 0.2184, 0, 0.2635], ["Li", "2a", 0.2329, 0.4664, 0.3136], ["Mn", "2a", 0.2268, 0.7997, 0.8544], ["C", "2a", 0.2842, 0.7603, 0.5665], ["P", "2a", 0.302, 0.2978, 0.9359], ["O", "2a", 0.0752, 0.7894, 0.6486], ["O", "2a", 0.1845, 0.2986, 0.0946], ["O", "2a", 0.2148, 0.4915, 0.8413], ["O", "2a", 0.2215, 0.1037, 0.8403], ["O", "2a", 0.2662, 0.7253, 0.4266], ["O", "2a", 0.3993, 0.8028, 0.0481], ["O", "2a", 0.4934, 0.7684, 0.6438]], "relaxed_in": "r²SCAN+U (U = 1.7 eV on Mn)", "before_relaxation": {"source": "a calculated one from the Materials Project", "space_group": "P2_1", "cell": {"a": 5.309, "b": 6.374, "c": 8.901, "beta": 91.4}, "sites": [["Na", "2a", 0.2269, 0, 0.2614], ["Li", "2a", 0.2321, 0.4702, 0.3134], ["Mn", "2a", 0.2258, 0.7982, 0.8553], ["C", "2a", 0.2788, 0.7641, 0.5688], ["P", "2a", 0.2962, 0.2964, 0.9359], ["O", "2a", 0.0701, 0.7878, 0.648], ["O", "2a", 0.1801, 0.2984, 0.0928], ["O", "2a", 0.2116, 0.4887, 0.8406], ["O", "2a", 0.2145, 0.1038, 0.8404], ["O", "2a", 0.264, 0.73, 0.4293], ["O", "2a", 0.4073, 0.8004, 0.047], ["O", "2a", 0.4851, 0.7762, 0.6488]]}}, "values": {"formation_energy_eV_per_atom": -2.2, "energy_above_hull_meV_per_atom": 12, "band_gap_eV": 1.26, "gap_is_direct": false, "least_direct_gap_eV": 1.45, "density_g_per_cm3": 2.78, "volume_Å3_per_atom": 11.95, "magnetic_order": "ferromagnetic", "kind_of_order_is_decided_in_this_method": false, "net_moment_μB_per_formula_unit": 4.0, "dimensions_of_bonding": 3, "is_polar": true, "nearest_neighbours_Å": {"C–O": 1.25, "P–O": 1.53, "Li–O": 1.91, "Mn–O": 1.91, "Na–O": 2.25}, "neighbours": {"Na": "6 O at 2.25 to 2.50 Å [1 more O at 3.10 Å]", "Li": "4 O at 1.91 to 2.20 Å [LiO₄, with angles of 78 to 150°]", "Mn": "6 O at 1.91 to 2.33 Å", "C": "3 O (1 at 1.25, 1 at 1.28 and 1 at 1.32 Å)", "P": "4 O (2 at 1.53, 1 at 1.54 and 1 at 1.56 Å)", "O1": "1 C at 1.32 Å, 1 Mn at 1.96 Å, 1 Li at 1.98 Å and 1 Na at 2.50 Å", "O2": "1 P at 1.53 Å, 1 Mn at 2.19 Å, 1 Li at 2.20 Å and 1 Na at 2.39 Å", "O3 and O6": "1 P at 1.54 to 1.56 Å, 1 Mn at 1.91 to 1.94 Å (P–O–Mn 123 to 138°) and 1 Na at 2.43 to 2.45 Å", "O4": "1 P at 1.53 Å and 1 Mn at 1.91 Å (P–O–Mn 139°)", "O5": "1 C at 1.25 Å, 1 Li at 1.91 Å and 1 Na at 2.25 Å", "O7": "1 C at 1.28 Å, 1 Li at 1.93 Å, 1 Mn at 2.33 Å and 1 Na at 2.39 Å"}, "shortest_distances_of_other_pairs_Å": {"Mn–C": 2.56, "Na–Li": 2.96, "Li–Mn": 2.99, "Na–Mn": 3.15}, "lowest_mixture_of_other_formulas": [{"formula": "Na2Mn(CO3)(PO4)", "space_group": "P2_1/m", "share_of_atoms": 0.333, "formation_energy_eV_per_atom": -2.181, "structure_is_from": "the Materials Project"}, {"formula": "NaMn(CO3)2", "space_group": "P-1", "share_of_atoms": 0.278, "formation_energy_eV_per_atom": -1.811, "structure_is_by_analogy": true}, {"formula": "Li3PO4", "space_group": "Pmn2_1", "share_of_atoms": 0.222, "formation_energy_eV_per_atom": -2.662, "structure_is_from": "the Materials Project"}, {"formula": "MnPO4", "space_group": "P2_1/c", "share_of_atoms": 0.167, "formation_energy_eV_per_atom": -2.34, "structure_is_by_analogy": true}], "energy_above_that_mixture_meV_per_atom": 12}, "notes_on_the_results": {"notes": ["Another state ties with parallel spins, which are shown by convention.", "The lowest orders that were compared lie within 1 meV per magnetic atom of each other, so in this method the crystal would order only below about 10 K, if at all, unless other pairs of spins couple more strongly.", "Through its 6 O, Na shares faces with 1 Li and 1 Mn, and corners with 1 Li, 2 Mn, 3 C and 3 P. Through its 4 O, Li shares a face with 1 Na, an edge with 1 Mn, and corners with 1 Na, 1 Mn, 3 C and 1 P. Through its 6 O, Mn shares a face with 1 Na, edges with 1 Li and 1 C, and corners with 2 Na, 1 Li and 4 P. Through its 3 O, C shares an edge with 1 Mn, and corners with 3 Na and 3 Li. Through its 4 O, P shares corners with 3 Na, 1 Li and 4 Mn.", "The formation energy is relative to bcc Na, bcc Li, Mn's fitted energy, graphite, black P (measured enthalpies usually start from red P or else from white P, which lies higher) and O₂'s fitted energy.", "The magnetic order is undecided, since the lowest states are too close to rank with confidence.", "Occupations of the d shells' natural orbitals, out of 1 for each spin, with U = 1.7 eV on Mn: Mn, majority 1.00 × 2, 0.99, 0.98, 0.45 and minority 0.24, 0.13, 0.08, 0.06, 0.04.", "The electrons with a U may settle in several states, and this is the lowest that a search found in this cell.", "The band gap is indirect, from a point near k = (0, 0.42, 0.5) to Γ. Both edges of the gap belong to the majority spin. The least direct gap within one spin lies at the zone-boundary point k = (0, 0, 0.5). Here k is in the reciprocal axes of the conventional cell."]}, "run_times": {"relaxation_and_ground_state": ["The learned potential PET-OMat, first guess at the structure, which DFT may not use (24 atoms): 12 s on 4 vCPUs (Intel Xeon).", "r²SCAN+U single point, 20 runs (spin-polarised): from 12 s (24 atoms, 24 k-points, light settings) to 3.0 min (48 atoms, 72 k-points) on 4 vCPUs, summing to 16 min.", "r²SCAN+U single point (48 atoms, 12 k-points, spin-polarised, light settings): 15 s on 16 vCPUs (AMD EPYC).", "r²SCAN+U search for the lowest filling of the orbitals, 2 runs (24 atoms, 12 k-points, spin-polarised, light settings): 16 to 46 s each on 4 vCPUs.", "r²SCAN+U relaxation (24 atoms, 36 k-points, spin-polarised, 8 steps): 49 s on 4 vCPUs (AMD EPYC 9R45).", "r²SCAN+U single point with band energies, 2 runs (24 atoms, 144 k-points, spin-polarised): 86 s (bands at 96 k-points) and 87 s (bands at 40 k-points) on 4 vCPUs.", "r²SCAN+U single point with band energies (24 atoms, 144 k-points, bands at 9 k-points, spin-polarised): 47 s on 16 vCPUs (Intel Xeon).", "Together these used 99 vCPU-minutes."]}}